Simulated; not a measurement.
{"formula": "BaBiSe2F", "space_group": "P4/nmm", "property": "point defect", "of": {"defect": "Se vacancy", "site": ["Se", "2c", 0.25, 0.25, 0.8023]}, "method": {"name": "r²SCAN+rVV10 supercell at one k-point, searched from several starting structures in PBEsol, corrected for its size, and set against HSE06's band edges", "program": "VASP 6.6.1, with our DFT code for the band edges and the permittivity, and pydefect 0.10.1 for the correction", "known_error": "Seven anion vacancies' levels were 0.6 eV from measured ones on average; formation energies were 0.5 eV off for Schottky and Frenkel pairs, nearly all in halides, and a like calculation of neutral oxygen vacancies was 0.8 eV off."}, "notes": ["The remaining notes are on the crystal's structure and ground state.", "The ground state's two gaps alone don't show whether spin–orbit coupling has inverted the bands.", "Without spin–orbit coupling, the gap in r²SCAN+rVV10 of a compound of Pb, Bi or Po can be far wider than the real one, as it is in PbTe and Bi₂Te₃.", "With spin–orbit coupling a gap in r²SCAN+rVV10 is usually too narrow, unless the bands are inverted, so it needn't be nearer the real one than the gap without."], "caution": "Some of these results are doubtful; see the notes after them.", "structure": {"origin_choice": 2, "cell": {"a": 4.263, "c": 14.737}, "sites": [["Ba", "2c", 0.25, 0.25, 0.1048], ["Bi", "2c", 0.25, 0.25, 0.6254], ["Se", "2c", 0.25, 0.25, 0.3952], ["Se", "2c", 0.25, 0.25, 0.8023], ["F", "2a", 0.75, 0.25, 0]], "relaxed_in": "r²SCAN+rVV10", "starting_structure": "a calculated one, made by putting other elements into a structure from the Materials Project or the Crystallography Open Database and relaxing it with the learned potential PET-OMat"}, "values": {"host_band_gap_eV": 1.05, "stable_charges": [2, 1, 0], "further_charges_may_be_stable": true, "transition_levels": [{"charges": "+2/+1", "above_valence_band_eV": 1.04, "below_conduction_band_eV": 0.0, "kind": "shallow donor"}, {"charges": "+1/0", "above_valence_band_eV": 1.04, "below_conduction_band_eV": 0.0, "kind": "shallow donor"}], "formation_energy_with_fermi_level_at_valence_band_top_eV": {"+2": -1.76, "+1": -0.71, "0": 0.33}, "formation_energy_with_fermi_level_in_mid_gap_eV": -0.71, "growth_for_these_energies": {"favours_the_defect": "most", "chemical_potentials_from_elements_at_0_K_eV": {"Se": -0.83}, "in_equilibrium_with": ["the phases into which the crystal would decompose, in its place", "elemental Bi", "solid BaBi₂Se₄ (structure by analogy)", "solid BaSe from the Materials Project"]}, "opposite_growth": {"chemical_potentials_from_elements_at_0_K_eV": {"Se": 0.0}, "in_equilibrium_with": ["the phases into which the crystal would decompose, in its place", "elemental Se"], "adds_to_formation_energy_eV": 0.83}}, "ground_state": {"method": "r²SCAN+rVV10", "program": "our DFT code", "energy_above_hull_meV_per_atom": 26, "magnetic_order": "none"}, "notes_on_the_results": {"notes": ["By its imaginary polar vibration the perfect crystal would distort at 0 K, and these numbers are for the undistorted form.", "Charges from +2 to 0 were calculated, in a supercell of 50 atoms whose images lie 9.5 Å apart. There, at one mean-value k-point, away from Γ, VASP relaxed five defect structures with PBEsol, and then, with r²SCAN+rVV10, the best at each charge that the defect held. A relaxation stops, often at its first step in the second functional, once it is predicted to gain under 4 meV more in the first or 8 meV in the second, and that gain is counted. One that runs out of steps may have up to 50 meV left. The size correction (after Kumagai and Oba) uses a static permittivity taken as 18 to over 200 by axis. In our DFT code's perturbation theory with r²SCAN a polar vibration is imaginary, at 78i cm⁻¹, so the crystal has no static permittivity of its own, and that vibration is taken as real and very soft. Of two sites it is on the one that is lowest at a charge of +2, by 1.39 eV in PBEsol. Its other charges were started only there, and on another site its levels may differ.", "Aligned by the mean electrostatic potential, HSE06's valence-band top lies 0.16 eV below r²SCAN+rVV10's, and its conduction-band bottom 0.03 eV above r²SCAN+rVV10's, whose gap is 0.86 eV with the supercell's settings. These values leave out spin–orbit coupling, which narrows the ground state's gap by 0.46 eV. Unless it is said below, a deep level stays put while those edges move, so its depth changes by that edge's shift.", "The level (+2/+1) is shallow: no deeper state of its electron was found by a search that began in PBEsol, and a hydrogen-like model with a calculated band mass of 0.21 free-electron masses binds it by under 0.01 eV. The level (+1/0) is shallow: no deeper state of its electron was found by a search that began in PBEsol, and a hydrogen-like model with a calculated band mass of 0.21 free-electron masses binds it by under 0.01 eV.", "At a charge of +2, its nearest Bi (at first 2.61 Å away) moves about 0.55 Å outwards.", "These energies put the crystal 26 meV per atom above its competing phases of other formulas, which is within the functional's error, so it is taken as level with them, which narrows the chemical potentials' range or fixes them.", "No run was made at a negative charge, since the search stops where PBEsol shows no level of the defect's own for more electrons, so such a state isn't ruled out.", "F₂ is taken as no richer than at 1000 K and 1 bar, and all else is at 0 K. With the Fermi level less than 0.88 eV above the valence-band top its energy is below zero, so it would form until it had pushed the Fermi level back."]}, "run_times": {"this_property": ["Our DFT code, r²SCAN single point, 2 runs (10 atoms): 9 s (32 k-points) and 13 s (144 k-points) on 4 vCPUs (AMD EPYC).", "Our DFT code, r²SCAN single point with band energies (10 atoms, 100 k-points, bands at 78 k-points): 11 s on 16 vCPUs (AMD EPYC).", "Our DFT code, r²SCAN single point with band energies, 5 runs (10 atoms, 100 k-points): from 10 s (bands at 10 k-points) to 14 s (bands at 17 k-points) on 4 vCPUs (AMD EPYC), summing to 62 s.", "Our DFT code, HSE06 single point with band energies (10 atoms, 98 k-points, bands at 1 k-point): 2.1 min on 16 vCPUs (AMD EPYC).", "Our DFT code, r²SCAN single point with band energies (10 atoms, 98 k-points, bands at 4 k-points): 9 s on 4 vCPUs (Intel Xeon).", "Our DFT code, r²SCAN DFPT Γ-point phonons, permittivity and Born charges with their ground state (10 atoms, 100 k-points, 588-point k-mesh for the density and further k-points of its own for the field's response): 81 s on 16 vCPUs (AMD EPYC).", "pydefect, finite-size charge corrections, 5 runs: 2 to 3 s each on 4 vCPUs (AMD EPYC), summing to 14 s.", "Its runs, timed or not, include those on the perfect crystal, and any on an element, but not those behind its hull of competing phases."]}}